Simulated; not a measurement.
{"film": "RhSi", "face": "MnP-type RhSi(011)", "precursor": "Rh(Me-amd)(CO)2", "co_reactants": ["SiHCl3", "H2"], "abbreviations": {"HMe-amd": "N,N'-dimethylacetamidine, C4H10N2", "Me-amd": "N,N'-dimethylacetamidinate, C4H9N2"}, "about": "A calculated cycle of thermal atomic layer deposition (ALD), in growth on one face of the film itself, so it says nothing of nucleation on another material. Its values are calculated, and use a measurement only where they say so. The precursor and the process may never have been tried, and volatility wasn't calculated. * marks an adsorbed species, (g) a gas and (s) a solid. Formulas show which atoms are joined, and no multiple bonds.", "caveat": "In rev-vdW-DF2's tests of this slab with Cl, CO and an adatom, a finer k-mesh than the energies' moved an energy of adsorption by up to 0.02 eV (1.2%), and more held layers by 0.05 eV (3.8%), where the percentages are of those energies' mean size. The film is taken to be this form of the crystal, though it may grow in another, or be amorphous.", "series": ["Thermal ALD on MnP-type RhSi(011) with SiHCl3 and then H2, in which the metal's precursor changes", "Thermal ALD on MnP-type RhSi(011) from Rh(Me-amd)(CO)2, in which the co-reactant changes", "Thermal ALD from Rh(Me-amd)(CO)2 and SiHCl3 and then H2, in which the film or its face changes"], "conditions": "Rh(Me-amd)(CO)2 at 10 Pa for 2 s, then SiHCl3 at 100 Pa for 10 s, then H2 at 100 Pa for 10 s, each followed by 5 s in vacuum.", "method": {"slab": "The slab was cut from the crystal at rev-vdW-DF2's lattice (a = 5.570, b = 3.107, c = 6.393 Å), and is 7.0 Å thick, with its lowest 50% of atoms held and Si outermost. In rev-vdW-DF2 it had the lowest surface energy of 38 endings of 9 low-index faces that aren't polar, each in its smallest cell, at chemical potentials midway between those of the film's equilibria with its two neighbouring solids.", "dft": "Plane-wave PAW DFT in our DFT code. Each adsorbed fragment and each step was calculated alone on a slab about 11 to 14 Å wide. Learned potentials proposed poses and paths, and rev-vdW-DF2 gave the structures and the adsorbates' harmonic vibrations. r²SCAN+rVV10, optB88-vdW and RPBE are single points on those. optB88-vdW is close kin to rev-vdW-DF2, so their agreement shows little. RPBE has no dispersion, and can leave a molecule unbound on those structures, which acts as a false barrier to its landing, so its kinetics means little for bulky precursors.", "network": "The steps were listed by rule: the loss of each ligand, the scissions of small fragments, chosen transfers of H and of ligands, and the ways to volatile products. A step outside that list may be faster. A metal complex or silane that any of our cycles doses is taken only in the pose in which it lands, even where a step makes it on the face. Some have a form that is lower by 0.2 to about 2 eV, so such a step can be far too slow. A larger ligand breaks down only by the one or two routes that a rough search with the learned potential PET-MAD found easiest, and takes H in one order. That choice matters: for one Ru precursor, adding other cycles' carbon fragments cut the growth 7 to 600 times, and the precursor's own deposition thousands of times.", "rates": "Harmonic transition-state theory, on the adsorbates' own modes less a saddle's lowest, with those under 50 cm⁻¹ raised to that, and ideal gases with their full entropy. There's no tunnelling, and equivalent paths count once. Diffusion and a molecule's landing in its adsorbed state are assumed to have no barrier. An atom joins or leaves a solid, with no barrier, as a bare adatom. On a flat face a lone one usually lies well above the solid, so the last ligand may leave more easily at a real step or island. A metal atom can also do so with one of the face's O, as at a kink, and in a further run with one halogen. Either can give etching, which may or may not be real. Where DFT's layers of a compound film's own elements, or of Al or Zn, gather into islands, atoms also pass straight between those and the solids, which can speed etching as well as growth, though a step's values are a lone adatom's. Other atoms first have to leave theirs.", "simulation": "Our own mean-field rate equations, with 15 sites a nm² and nothing fitted to measurements, ran from the clean face for up to 100 cycles. Residues can go on building up for thousands, so even a growth that isn't marked as still changing may later fall, or stop. By-products never return, one with a metal, Si or B but no C or H leaves no faster than its vapour pressure in that functional allows (where it isn't also a reactant, and the calculated solids and 100 Pa of O2 can make it up; RPBE's is often many powers of ten above the others', and can give false etching), and the face keeps its structure. In a cycle, residues stay on top and block the face, and a solid that their chemical potentials favour is only noted. The precursor was also run by itself, on the steps that all its cycles on this face share, and once more with its metal's carbides, nitrides, oxides and phosphides free to grow and one atomic layer of the film within reach. Any carbon of its own can also become graphite, with no barrier, in a third such run, and in no other. In those three its own O, and its N except on a nitride, are crowded as its other fragments are. No other solid has a surface of its own, so the model can miss the growth of an oxide that ends a real window. The cycles ended sooner only where they repeated exactly, or were very slow to integrate. Any others are marked as still changing if their deposit varied by over 5% plus 0.005 atoms a nm² in the last 30, unless they swing. A swing's mean can depend on the time steps. The metal and each calculated compound of the film's two elements can grow, with no barrier to nucleation or to mixing, though a bare metal atom reaches a compound only through its pure solid, and one atomic layer of the earlier film can react in each cycle, or in the whole of a reactant's run by itself. Many windows rest on that depth. Si or B that nothing takes up stays adsorbed, so its dose limits itself by assumption. Bare foreign adatoms that are under 1e-20 a site name no solid, unless the face also holds islands of them, or bare carbon chains. A gas whose solids weren't calculated is assumed to have another halide's vapour pressure: RhCl3 takes RhI3's. In rev-vdW-DF2 at 300 °C, 37 pairs of one metal's like chlorides, bromides and iodides, of which at least one was under 100 Pa, differed by a mean 0.8 powers of ten (6% of the free energy of vaporisation), and Mo's and Rh's fluorides by up to 4.", "crowding": "A fragment's binding weakens as in DFT's layers of it, or of one with the same two or more atoms other than H, and steeply beyond the densest, which a small cell can make too sharp for a large ligand. Any other, and NH3, is raised by the layer's spreading pressure times its van der Waals footprint, and if it's volatile by at most its binding. Any attraction in DFT's layers is left out, unless single atoms gather into islands. A gas with a calculated vapour pressure counts as volatile above 1e-4 Pa, a sharp switch that can itself start or stop the growth. Only this cycle's own layers lend their curves, so another cycle on this face may crowd the same fragment differently. A molecule that may lie on top of the layer takes almost no room, so one that evaporates slowly can pile up past a layer. A metal complex's saddle is raised as its reactants are, and any other by the mean of its two sides. There are no hydrogen bonds between unlike species, so NH3 and H2O are hindered too much. In 5678 of our rev-vdW-DF2 calculations of a fragment or a saddle in a layer of another, made after this rule was chosen, the mean rise was 0.52 eV, and 0.80 eV by this rule, whose mean error was 0.50 eV (77% of the rises' mean size). 40% of those layers were of O, CO, Cl or F, and 75% on pure metals. A full layer can jam, since a step's products need their whole size in it, which can give a false lack of growth. Growth can be very sensitive to those sizes: making one residue 7% smaller cut one cycle's a hundredfold, and giving fragments that differ only in H their own sizes, in place of one, moved some onsets by over 200 K, in several functionals alike. The model also assumes that H crowds only H, that bare metal atoms crowd only each other, that a co-reactant's own O, N, halogen, Si, B, Al or Zn species crowd only each other (but for O beside a halide or oxide precursor), and that all the rest crowd each other. In DFT's layers those groups do crowd each other. The assumption stands in for a real layer's defects and for reactions on top of it, so the groups' amounts can add up to more than a real face holds. One further run has a single group. Where a layer was calculated in two cells, and its lone fragment binds more strongly in the wider one than in the narrower, that gain is left out, as is any smaller repulsion."}, "checks_against_measurements": ["This model missed our pass mark against published processes (70% of each outcome right, and temperatures within 50 K, better than guessing their median and 75% in order). So did an earlier version, whose cases guided its changes. It ran at its own doses, on flat faces, and is fitted to no case, but wasn't built blind to any. Growth counted, self-limited or not, at any temperature that the paper tried, unless one foreign solid stayed favoured. The figures are rev-vdW-DF2's. Its new cases are too few for a pass. Of 6 processes that grew the metal, it grew it in 3, but all of those are just old cases with one more dose. In 6 that grew an oxide or a nitride, it grew no metal, but nothing else either. For 7 precursors, its temperatures of decomposition were a mean 219 K from the published ones (42% of the absolute temperature; +162 K with its sign), or 120 K (23%; +40 K) if their carbon can become graphite, against 85 K for guessing their median. Many of the published ones are only upper bounds, and one is disputed. On the old cases, which are no test of the changes, it grew the metal in 19 of the 24 that did (RPBE in 4, and rev-vdW-DF2 in 2 if every adsorbate crowds every other), and wrongly in 3 of the 11 that didn't. It was off by 78 K (16%; +58 K) in 18 lowest reported temperatures of growth, against 47 K for guessing, and by 267 K (50%; +255 K) in 8 of decomposition, or 126 K (24%; +37 K) with graphite, against 86 K. Temperatures outside 50 to 650 °C count as those ends, and without graphite 9 of the 15 precursors didn't decompose below 650 °C. Most of the processes that grew the metal burn the ligands of Ru, Rh or Ir, and none confirms the model's growth from a chloride, or of a silicide or an aluminide.", "Against the tabulated enthalpies of 26 whole reactions of 12 precursors (halides, carbonyls and RuO₄), for each molecule of precursor, the mean absolute error was 1.57 eV (47% of the mean size) in rev-vdW-DF2, 1.59 (47%) in r²SCAN+rVV10, 1.94 (57%) in optB88-vdW and 1.76 (52%) in RPBE. Every one was too far uphill in every method, so the methods' spread doesn't show this error. VASP repeated three of them in all but RPBE, and was a further 0.05 to 0.36 eV uphill (2% to 13% of the error). In rev-vdW-DF2, 93 differences between them of over 0.3 eV (5.1 on average) were 15% off, and 95% had the right sign. So rev-vdW-DF2 missed our pass mark (0.5 eV and 15%). For 3 that burn two precursors' ligands, the mean absolute error was 5.53 eV (8.9% of the mean size) in rev-vdW-DF2, 4.46 (7.1%) in r²SCAN+rVV10, 5.67 (9.1%) in optB88-vdW and 4.88 (7.8%) in RPBE. So rev-vdW-DF2 missed our pass mark (the same).", "Against 15 barriers of small molecules on Ru, Rh, Ir and NiAl, derived from measurements (three are those of functionals that match molecular beams, one of them RPBE), the mean absolute error was 0.41 eV (46% of the mean size) in rev-vdW-DF2, 0.50 (55%) in r²SCAN+rVV10, 0.35 (39%) in optB88-vdW and 0.16 (18%) in RPBE. On average rev-vdW-DF2 put the 7 from the gas 0.56 eV (77%) too low, the 5 splittings on the surface 0.29 eV (31%) too low and the 3 recombinations 0.28 eV (22%) too high. In rev-vdW-DF2, 29 differences between them of over 0.2 eV (0.87 on average) were 58% off, and 86% had the right sign. So rev-vdW-DF2 missed our pass mark (0.2 eV and 25%, with differences under 50% off and 85% right in sign). RPBE met it. Trends between faces are barely tested. No measured case had a halogen, a precursor or a large ligand, or was on Mo or a silicide.", "Against 9 binding energies of H, O and small molecules on Ru, Rh and Ir, derived from measurements, the mean absolute error was 0.33 eV (29% of the mean size) in rev-vdW-DF2, 0.49 (43%) in r²SCAN+rVV10, 0.33 (29%) in optB88-vdW and 0.29 (25%) in RPBE. In rev-vdW-DF2, all of them were too strong. RPBE's error is mostly that of NH₃ and two alkanes, which it binds too weakly or not at all. In rev-vdW-DF2, 7 differences between them of over 0.2 eV (0.61 on average) were 25% off, and 100% had the right sign. So rev-vdW-DF2 missed our pass mark (0.2 eV and 25%, with differences under 50% off and 85% right in sign). Trends between faces are barely tested. No measured case had a halogen, a precursor or a large ligand, or was on Mo or a compound."], "this_network": {"fragments": 99, "steps": {"with a saddle": 150, "with no saddle on their lowest proposed path": 5, "with an estimated top": 3, "dropped, since a fragment of theirs falls apart by itself": 1}, "layers": 23}, "how_steps_are_given": "Each functional's list is the reaction energy and the barrier (electronic, in eV), and log10 of the rate constant per second at 200, 300 and 400 °C. All are for the bare face, and count from reactants that lie apart, so crowding changes them. A rate is the constant times each reactant's coverage, and a landing's is for one site at its dose's pressure. The bonds and the prefactor are rev-vdW-DF2's, and the prefactor goes with the electronic barrier at 300 °C. The lists of fastest steps rank only scissions, chosen transfers and desorption, and not additions or most other reverse steps, which may be faster.", "cycle": {"simulation": "rev-vdW-DF2's at 175 °C", "outcome": "unlimited growth, off the film's composition, with solid C favoured", "its last cycle's balance for each Rh atom, to two figures, without traces but with side reactions, which an endless supply of gas can make huge": "Rh(Me-amd)(CO)2(g) + 0.18 SiHCl3(g) → 0.17 Rh2Si(s) + 0.65 Rh(s) + 0.056 HMe-amd(g) + 0.62 CH3CHNCH3(g) + 0.27 CH3NCCH2(g) + 0.051 C2H4(g) + 0.96 HCN(g) + 2 CO(g) + 0.5 H2(g) + 0.54 HCl(g)", "route": "One closed route along that cycle's net flows, for one unit of Rh. Others run beside it, so its net reaction needn't be the balance. On balance this route takes up no SiHCl3 and H2.", "net": {"reaction": "Rh(Me-amd)(CO)2(g) → Rh(s) + CH3NCCH2(g) + HCN(g) + 2 CO(g) + 3/2 H2(g)", "electronic energy, and free energy at 200, 300 and 400 °C with each gas at 1 bar, in eV": {"rev-vdW-DF2": [4.66, 1.04, 0.4, -0.23], "r²SCAN+rVV10": [5.04, 1.42, 0.78, 0.15], "optB88-vdW": [4.54, 0.91, 0.28, -0.36], "RPBE": [4.19, 0.57, -0.06, -0.7]}, "agreement": "The functionals disagree on the sign at 300 °C, where they differ by up to 0.84 eV, or 221% of its mean size.", "by_other_methods": {"about": "Enthalpy at 298 K, partly from measurement. The gases and the solid's free atoms are in each method, in Gaussians, with rev-vdW-DF2's vibrations. The atoms condense by their elements' measured enthalpies of sublimation (CRC Handbook, 2000), and a compound forms from its elements in rev-vdW-DF2. It has no spin–orbit coupling, whose lowering of a heavy atom would put deposition further downhill. No rate or simulation uses it. Against the tabulated enthalpies of 12 reductions of gaseous halides and oxides by H₂, the mean absolute error was 0.46 eV (20% of the mean size) in ωB97M-V, 0.55 (23%) in ωB97M(2) and 0.35 (15%) in CCSD(T). So ωB97M-V missed our pass mark (0.5 eV and 15%). On the 26 reactions by which the slabs' methods were checked, the mean absolute error was 0.72 eV (21% of the mean size) in ωB97M-V, 0.85 (25%) in ωB97M(2) and 0.32 (9.4%) in CCSD(T). On the 3 that burn ligands, the mean absolute error was 1.68 eV (2.7% of the mean size) in ωB97M-V, 1.68 (2.7%) in ωB97M(2) and 0.32 (2.1%) in CCSD(T) (on the 1 that gave a value). No scored case had Rh or Ir.", "enthalpy_at_25_°C_eV": {"CCSD(T)": 3.34, "ωB97M-V": 2.99, "ωB97M(2)": 3.61}}}, "doses": [{"dose": "Rh(Me-amd)(CO)2", "sum": "Rh(Me-amd)(CO)2(g) → Rh(s) + CH3NCCH2(g) + HCN(g) + 2 CO(g) + 3/2 H2(g)", "steps": [{"step": "Rh(Me-amd)(CO)2(g) → Rh(Me-amd)(CO)2*", "rev-vdW-DF2": [-3.62, 0.0, 3.7, 3.7, 3.6], "r²SCAN+rVV10": [-4.01, 0.0, 3.7, 3.7, 3.6], "optB88-vdW": [-3.61, 0.0, 3.7, 3.7, 3.6], "RPBE": [-1.62, 0.0, 3.7, 3.7, 3.6]}, {"step": "Rh(Me-amd)(CO)2* → Rh(Me-amd)(CO)* + CO*", "rev-vdW-DF2": [-0.14, 0.77, 4.9, 6.3, 7.3], "r²SCAN+rVV10": [-0.09, 0.89, 3.6, 5.2, 6.4], "optB88-vdW": [-0.16, 0.71, 5.6, 6.9, 7.8], "RPBE": [-0.1, 0.78, 4.8, 6.2, 7.2], "bonds_at_the_saddle": "Rh–C 2.36 Å", "log10_prefactor": 13.1}, {"step": "Rh(Me-amd)(CO)* → Rh(CO)* + Me-amd*", "rev-vdW-DF2": [0.02, 0.4, 8.2, 8.9, 9.5], "r²SCAN+rVV10": [0.03, 0.42, 8.0, 8.8, 9.3], "optB88-vdW": [-0.02, 0.42, 8.0, 8.7, 9.3], "RPBE": [-0.26, 0.39, 8.3, 9.0, 9.5], "bonds_at_the_saddle": "Rh–N 3.05 Å", "log10_prefactor": 12.4}, {"step": "Me-amd* → CH3CNCH3* + CH3N*", "rev-vdW-DF2": [0.93, 1.07, 2.3, 4.2, 5.5], "r²SCAN+rVV10": [0.99, 1.1, 2.0, 3.9, 5.3], "optB88-vdW": [0.97, 1.13, 1.6, 3.6, 5.0], "RPBE": [1.15, 1.43, -1.6, 1.0, 2.8], "bonds_at_the_saddle": "N–C 2.10 Å", "log10_prefactor": 13.6}, {"step": "CH3CNCH3* → CH3NCCH2* + H*", "rev-vdW-DF2": [0.39, 1.22, 0.9, 2.9, 4.3], "r²SCAN+rVV10": [0.31, 1.3, 0.1, 2.2, 3.7], "optB88-vdW": [0.41, 1.23, 0.7, 2.8, 4.2], "RPBE": [0.41, 1.29, 0.1, 2.2, 3.8], "bonds_at_the_saddle": "C–H 1.62 Å", "log10_prefactor": 13.6}, {"step": "CH3NCCH2* → CH3NCCH2(g)", "rev-vdW-DF2": [2.26, 2.26, -4.3, -0.3, 2.5], "r²SCAN+rVV10": [2.54, 2.54, -7.4, -2.8, 0.4], "optB88-vdW": [2.18, 2.18, -3.5, 0.4, 3.1], "RPBE": [1.24, 1.24, 6.5, 8.6, 10.1], "log10_prefactor": 19.6}, {"step": "Rh(CO)* → Rh* + CO*", "rev-vdW-DF2": [0.85, 1.24, -0.5, 1.8, 3.4], "r²SCAN+rVV10": [0.98, 1.32, -1.3, 1.1, 2.9], "optB88-vdW": [0.84, 1.16, 0.4, 2.5, 4.0], "RPBE": [0.93, 1.08, 1.3, 3.3, 4.7], "bonds_at_the_saddle": "Rh–C 2.69 Å", "log10_prefactor": 12.7}, {"step": "CH3N* → CH2N* + H*", "rev-vdW-DF2": [-0.09, 0.41, 9.3, 9.9, 10.3], "r²SCAN+rVV10": [-0.16, 0.39, 9.5, 10.0, 10.4], "optB88-vdW": [-0.18, 0.43, 9.0, 9.6, 10.1], "RPBE": [-0.26, 0.47, 8.7, 9.3, 9.8], "bonds_at_the_saddle": "C–H 1.54 Å", "log10_prefactor": 13.5}, {"step": "CH2N* → HCN* + H*", "rev-vdW-DF2": [0.3, 0.89, 4.0, 5.4, 6.4], "r²SCAN+rVV10": [0.27, 0.92, 3.7, 5.1, 6.1], "optB88-vdW": [0.35, 1.03, 2.6, 4.2, 5.4], "RPBE": [0.48, 1.13, 1.4, 3.3, 4.6], "bonds_at_the_saddle": "C–H 1.46 Å", "log10_prefactor": 13.2}, {"step": "HCN* → HCN(g)", "rev-vdW-DF2": [1.05, 1.05, 6.1, 8.0, 9.2], "r²SCAN+rVV10": [1.18, 1.18, 4.8, 6.9, 8.3], "optB88-vdW": [1.0, 1.0, 6.7, 8.4, 9.6], "RPBE": [0.48, 0.48, 12.3, 13.0, 13.1], "log10_prefactor": 17.2}, {"step": "CO* → CO(g)", "times": "2", "rev-vdW-DF2": [1.28, 1.28, 3.1, 5.3, 6.8], "r²SCAN+rVV10": [1.32, 1.32, 2.7, 5.0, 6.5], "optB88-vdW": [1.23, 1.23, 3.6, 5.7, 7.2], "RPBE": [0.81, 0.81, 8.1, 9.4, 10.4], "log10_prefactor": 16.6}, {"step": "2 H* → H2*", "times": "3/2", "note": "Its top is the highest of several saddles.", "rev-vdW-DF2": [0.52, 0.73, 6.4, 7.7, 8.5], "r²SCAN+rVV10": [0.69, 0.84, 5.3, 6.7, 7.7], "optB88-vdW": [0.55, 0.88, 4.9, 6.4, 7.5], "RPBE": [0.46, 0.84, 5.3, 6.7, 7.7], "bonds_at_the_saddle": "H–H 1.30 Å", "log10_prefactor": 14.1}, {"step": "H2* → H2(g)", "times": "3/2", "rev-vdW-DF2": [0.05, 0.05, 11.7, 11.7, 11.6], "r²SCAN+rVV10": [0.05, 0.05, 11.7, 11.7, 11.6], "optB88-vdW": [0.07, 0.07, 11.6, 11.5, 11.5], "RPBE": [-0.01, 0.0, 12.4, 12.3, 12.1], "log10_prefactor": 12.2}, {"step": "Rh* → Rh(s)", "reaction_energy_eV": {"rev-vdW-DF2": -0.7, "r²SCAN+rVV10": -0.77, "optB88-vdW": -0.65, "RPBE": -0.54}}]}]}, "competing_reactions": {"fastest_steps_of_each_reactant_and_ligand": {"Rh(Me-amd)(CO)2*": [{"step": "Rh(Me-amd)(CO)2* → Rh(CO)2* + Me-amd*", "note": "Its lowest proposed path had no saddle. Any further barrier is the height of a pose on that path over the lowest one.", "rev-vdW-DF2": [-0.69, 0.0, 12.6, 12.6, 12.6], "r²SCAN+rVV10": [-0.72, 0.0, 12.7, 12.7, 12.6], "optB88-vdW": [-0.73, 0.0, 12.6, 12.5, 12.5], "RPBE": [-0.99, 0.1, 11.4, 11.5, 11.7], "log10_prefactor": 12.6}, {"step": "Rh(Me-amd)(CO)2* + H* → Rh(CO)2* + HMe-amd*", "rev-vdW-DF2": [-0.55, 0.51, 7.7, 8.5, 9.2], "r²SCAN+rVV10": [-0.52, 0.54, 7.4, 8.3, 9.0], "optB88-vdW": [-0.51, 0.62, 6.6, 7.6, 8.4], "RPBE": [-0.9, 0.53, 7.5, 8.4, 9.1], "bonds_at_the_saddle": "Rh–N 2.33 Å, N–H 1.64 Å", "log10_prefactor": 13.1}, {"step": "Rh(Me-amd)(CO)2* → Rh(Me-amd)(CO)* + CO*", "values": "as above"}, {"step": "Rh(Me-amd)(CO)2* → Rh(Me-amd)(CO)2(g)", "rev-vdW-DF2": [3.62, 3.62, -17.7, -11.2, -6.6], "r²SCAN+rVV10": [4.01, 4.01, -21.9, -14.6, -9.5], "optB88-vdW": [3.61, 3.61, -17.7, -11.1, -6.6], "RPBE": [1.62, 1.62, 3.5, 6.3, 8.3], "log10_prefactor": 20.6}], "SiHCl3*": [{"step": "SiHCl3* → SiHCl3(g)", "rev-vdW-DF2": [0.49, 0.49, 11.1, 11.9, 12.4], "r²SCAN+rVV10": [0.55, 0.55, 10.5, 11.4, 11.9], "optB88-vdW": [0.58, 0.58, 10.2, 11.1, 11.7], "RPBE": [-0.23, 0.0, 13.0, 13.1, 13.1], "log10_prefactor": 16.2}, {"step": "SiHCl3* → SiCl3* + H*", "rev-vdW-DF2": [-0.98, 0.04, 11.8, 11.8, 11.9], "r²SCAN+rVV10": [-1.07, 0.04, 11.7, 11.8, 11.8], "optB88-vdW": [-0.94, 0.08, 11.4, 11.5, 11.6], "RPBE": [-0.59, 0.14, 10.7, 10.9, 11.1], "bonds_at_the_saddle": "Si–H 1.56 Å", "log10_prefactor": 12.2}, {"step": "SiHCl3* → SiHCl2* + Cl*", "note": "Its top isn't a converged saddle, but is held where a learned potential's was.", "rev-vdW-DF2": [-1.49, 0.16, 10.7, 11.0, 11.2], "r²SCAN+rVV10": [-1.59, 0.19, 10.4, 10.7, 10.9], "optB88-vdW": [-1.37, 0.19, 10.4, 10.7, 10.9], "RPBE": [-1.2, 0.28, 9.4, 9.9, 10.3], "log10_prefactor": 12.3}], "H2*": [{"step": "H2* → H2(g)", "values": "as above"}, {"step": "H2* → 2 H*", "note": "Its top is the highest of several saddles.", "rev-vdW-DF2": [-0.52, 0.21, 8.6, 8.8, 9.0], "r²SCAN+rVV10": [-0.69, 0.15, 9.3, 9.4, 9.5], "optB88-vdW": [-0.55, 0.32, 7.4, 7.8, 8.1], "RPBE": [-0.46, 0.39, 6.7, 7.3, 7.7], "bonds_at_the_saddle": "H–H 1.30 Å", "log10_prefactor": 10.7}], "Me-amd*": [{"step": "Me-amd* → CH3CNCH3* + CH3N*", "values": "as above"}, {"step": "Me-amd* → CH3NC(CH2)NCH3* + H*", "rev-vdW-DF2": [0.67, 1.18, 1.9, 3.8, 5.1], "r²SCAN+rVV10": [0.67, 1.25, 1.2, 3.2, 4.6], "optB88-vdW": [0.67, 1.23, 1.4, 3.4, 4.7], "RPBE": [1.05, 1.53, -1.8, 0.7, 2.5], "bonds_at_the_saddle": "C–H 1.58 Å", "log10_prefactor": 14.1}], "CO*": [{"step": "CO* → CO(g)", "values": "as above"}, {"step": "CO* → C* + O*", "rev-vdW-DF2": [1.58, 2.48, -13.8, -9.2, -6.0], "r²SCAN+rVV10": [1.52, 2.57, -14.7, -10.0, -6.7], "optB88-vdW": [1.5, 2.41, -13.0, -8.6, -5.5], "RPBE": [1.65, 2.48, -13.8, -9.2, -6.0], "bonds_at_the_saddle": "C–O 2.26 Å", "log10_prefactor": 12.6}]}, "the_precursor_alone": {"about": "One dose and purge of the precursor on the clean face at 400 °C, in rev-vdW-DF2's simulation.", "gases_given_off_less_taken_up_per_nm2": {"CO(g)": 29000, "Rh(Me-amd)(CO)2(g)": -14000, "H2(g)": 11000, "HCN(g)": 9700, "CH3NCCH2(g)": 8100, "HMe-amd(g)": 4400, "CH3CHNCH3(g)": 2000}, "left_on_each_nm2": {"CN*": 0.12, "C2*": 0.11, "Rh*": 0.094}, "one_of_its_routes": "Rh(Me-amd)(CO)2(g) → Rh(s) + 3/4 HMe-amd(g) + 1/4 CH3NCCH2(g) + 1/4 HCN(g) + 2 CO(g)", "steps": [{"step": "Rh(Me-amd)(CO)2(g) → Rh(Me-amd)(CO)2*", "values": "as above"}, {"step": "Rh(Me-amd)(CO)2* → Rh(CO)2* + Me-amd*", "values": "as above"}, {"step": "Rh(CO)2* → Rh(CO)* + CO*", "rev-vdW-DF2": [0.56, 0.96, 2.6, 4.3, 5.6], "r²SCAN+rVV10": [0.66, 1.05, 1.6, 3.5, 4.9], "optB88-vdW": [0.55, 0.87, 3.5, 5.1, 6.2], "RPBE": [0.63, 0.72, 5.1, 6.4, 7.3], "bonds_at_the_saddle": "Rh–C 2.52 Å", "log10_prefactor": 12.8}, {"step": "Rh(CO)* + Me-amd* → Rh(Me-amd)(CO)*", "rev-vdW-DF2": [-0.02, 0.38, 8.7, 9.4, 9.9], "r²SCAN+rVV10": [-0.03, 0.39, 8.7, 9.4, 9.9], "optB88-vdW": [0.02, 0.45, 8.0, 8.8, 9.4], "RPBE": [0.26, 0.66, 5.8, 7.0, 7.8], "bonds_at_the_saddle": "Rh–N 3.05 Å", "log10_prefactor": 12.8}, {"step": "Rh(Me-amd)(CO)* → Rh(Me-amd)* + CO*", "rev-vdW-DF2": [0.56, 1.22, -0.3, 2.0, 3.6], "r²SCAN+rVV10": [0.67, 1.35, -1.7, 0.8, 2.6], "optB88-vdW": [0.54, 1.19, 0.1, 2.3, 3.8], "RPBE": [0.53, 1.18, 0.2, 2.3, 3.9], "bonds_at_the_saddle": "Rh–C 3.76 Å", "log10_prefactor": 12.7}, {"step": "Rh(Me-amd)* → Rh* + Me-amd*", "rev-vdW-DF2": [0.3, 0.69, 5.0, 6.3, 7.2], "r²SCAN+rVV10": [0.35, 0.75, 4.4, 5.8, 6.7], "optB88-vdW": [0.27, 0.71, 4.7, 6.1, 7.0], "RPBE": [0.14, 0.81, 3.7, 5.2, 6.3], "bonds_at_the_saddle": "Rh–N 3.16 Å", "log10_prefactor": 12.3}, {"step": "Me-amd* → CH3NC(CH2)NCH3* + H*", "times": "1/4", "values": "as above"}, {"step": "CH3NC(CH2)NCH3* → CH3NC(CH2)NCH2* + H*", "times": "1/4", "rev-vdW-DF2": [0.46, 0.97, 3.6, 5.1, 6.2], "r²SCAN+rVV10": [0.41, 1.02, 3.0, 4.7, 5.8], "optB88-vdW": [0.52, 1.08, 2.5, 4.2, 5.4], "RPBE": [0.7, 1.16, 1.5, 3.4, 4.8], "bonds_at_the_saddle": "C–H 1.74 Å", "log10_prefactor": 13.7}, {"step": "CH3NC(CH2)NCH2* → CH3NCCH2* + CH2N*", "times": "1/4", "rev-vdW-DF2": [0.1, 0.84, 6.0, 7.5, 8.6], "r²SCAN+rVV10": [0.05, 0.96, 4.7, 6.4, 7.6], "optB88-vdW": [0.01, 0.79, 6.6, 8.0, 8.9], "RPBE": [-0.46, 0.62, 8.4, 9.5, 10.2], "bonds_at_the_saddle": "N–C 1.94 Å", "log10_prefactor": 14.9}, {"step": "CH3NCCH2* → CH3NCCH2(g)", "times": "1/4", "values": "as above"}, {"step": "CH2N* → HCN* + H*", "times": "1/4", "values": "as above"}, {"step": "Me-amd* + H* → HMe-amd*", "times": "3/4", "rev-vdW-DF2": [0.14, 0.85, 4.9, 6.4, 7.4], "r²SCAN+rVV10": [0.19, 0.96, 3.8, 5.4, 6.6], "optB88-vdW": [0.22, 0.97, 3.6, 5.3, 6.5], "RPBE": [0.09, 1.05, 2.8, 4.6, 5.9], "bonds_at_the_saddle": "N–H 1.44 Å", "log10_prefactor": 13.9}, {"step": "HMe-amd* → HMe-amd(g)", "times": "3/4", "rev-vdW-DF2": [2.08, 2.08, -3.6, 0.1, 2.7], "r²SCAN+rVV10": [2.3, 2.3, -5.8, -1.8, 1.1], "optB88-vdW": [2.13, 2.13, -4.1, -0.3, 2.3], "RPBE": [1.05, 1.05, 7.5, 9.2, 10.4], "log10_prefactor": 18.4}, {"step": "HCN* → HCN(g)", "times": "1/4", "values": "as above"}, {"step": "CO* → CO(g)", "times": "2", "values": "as above"}, {"step": "Rh* → Rh(s)", "values": "as above"}]}, "by_thermodynamics": {"about": "Each reactant's most favourable overall reaction by itself or with the film, whatever its rate, among the calculated solids and this network's gases, by rev-vdW-DF2's free energy at 300 °C.", "Rh(Me-amd)(CO)2": {"reaction": "31/4 RhSi(s) + Rh(Me-amd)(CO)2(g) → 7/4 Rh5Si3(s) + 1/2 Si3N4(s) + SiO2(s) + 15/4 C(s) + 9/4 CH4(g)", "electronic energy, and free energy at 200, 300 and 400 °C with each gas at 1 bar, in eV": {"rev-vdW-DF2": [-9.7, -9.87, -9.89, -9.89], "r²SCAN+rVV10": [-10.65, -10.82, -10.84, -10.84], "optB88-vdW": [-10.17, -10.34, -10.36, -10.36], "RPBE": [-7.54, -7.72, -7.73, -7.74]}, "agreement": "The functionals agree on the sign at 300 °C, where they differ by up to 3.11 eV, or 32% of its mean size."}, "SiHCl3": {"reaction": "3/4 RhSi(s) + SiHCl3(g) → 1/4 Rh3Si4(s) + 3/4 SiCl4(g) + 1/2 H2(g)", "electronic energy, and free energy at 200, 300 and 400 °C with each gas at 1 bar, in eV": {"rev-vdW-DF2": [-0.01, -0.08, -0.09, -0.1], "r²SCAN+rVV10": [-0.02, -0.09, -0.1, -0.11], "optB88-vdW": [0.02, -0.05, -0.06, -0.07], "RPBE": [0.06, -0.01, -0.02, -0.03]}, "agreement": "The functionals agree on the sign at 300 °C, where they differ by up to 0.08 eV."}, "H2": "none"}, "decomposition_in_the_gas": {"method": "Single points in Gaussian bases in our DFT code, on PBE0-D3(BJ) structures, for the single steps that a search with the learned potential OrbMol-v2 found likeliest. Saddles have transition-state theory's rates, and bonds that break without one a ceiling, from rejoining at every collision. The rates are for 10 Pa of the vapour in 100 Pa of N2, and are forward ones alone, so less is lost where the products rejoin. Surfaces, chains and routes of several steps aren't counted, and can be far faster. Against 5 measured rates of silanes' and aluminium alkyls' eliminations at high pressure, the rates were off by a mean factor of 18.1 in ωB97M-V, 19.8 in PBE0-D3(BJ) and 86.0 in r²SCAN-D4. As free-energy barriers, in ωB97M-V, 8 differences between them of over 0.2 eV (0.68 on average) were 29% off, and 100% had the right sign. So ωB97M-V missed our pass mark (tenfold, with differences under 50% off and 85% right in sign). No transition metal's rate was checked, nor the slowing at low pressure. These rates aren't in the simulation.", "Rh(Me-amd)(CO)2": {"fastest_at_400_°C": "Rh(Me-amd)(CO)2 → Rh(Me-amd)(CO) + CO", "log10 of a ceiling on the calculated channels' forward rate per second at 200, 300 and 400 °C": {"ωB97M-V": [-3.4, 0.4, 3.0], "PBE0-D3(BJ)": [-6.4, -2.1, 0.9], "r²SCAN-D4": [-8.4, -3.7, -0.4], "ωB97M(2)": [-6.0, -1.8, 1.2], "CCSD(T)": [-5.2, -1.1, 1.8]}}, "SiHCl3": {"fastest_at_400_°C": "SiHCl3 → SiCl2 + HCl", "log10 of the calculated channels' forward rate per second at 200, 300 and 400 °C": {"ωB97M-V": [-18.0, -12.5, -8.6], "PBE0-D3(BJ)": [-16.2, -11.0, -7.4], "r²SCAN-D4": [-15.6, -10.5, -7.0], "ωB97M(2)": [-18.8, -13.1, -9.2], "CCSD(T)": [-18.4, -12.8, -8.9]}}, "H2": {"fastest_at_400_°C": "H2 → 2 H", "log10 of a ceiling on the calculated channels' forward rate per second at 200, 300 and 400 °C": {"ωB97M-V": [-39.8, -31.6, -25.8], "PBE0-D3(BJ)": [-38.0, -30.1, -24.5], "r²SCAN-D4": [-39.4, -31.3, -25.6], "ωB97M(2)": [-39.8, -31.6, -25.8], "CCSD(T)": [-40.2, -31.9, -26.1]}}}}, "simulated_growth": {"about": "Simulated every 25 °C. Growth is the metal's atoms a nm² in the last cycle, and counts from 0.15. It's unlimited, as in chemical vapour deposition, if it's over 30 or if a dose of the precursor by itself still deposits over a quarter as much after 200 to 1,900 s of it, on the shared steps, which lack any traps or routes that this cycle's add. That deposit may then still be changing, by tenfold or more. What one reactant deposits otherwise is named at about that share, and etching is a net loss of the metal. Such rates assume an endless supply of gas. Self-limited growth needn't be saturated, since the cycle may clear the residues that stop a reactant by itself. A window is where growth is self-limited, the metal's share of the deposit is within 9 at.% of the film's, the precursor doesn't go on depositing with its residues, and no foreign solid is named. One is named only if it's favoured at the end of every dose (in unlimited growth, of the precursor's), among the elements and the incomplete set of compounds, nearly all binary, that were calculated. The face also has to hold over one atom a nm² of each of its foreign elements, even if only in whole ligands, so a solid may be favoured within a window too. Of several, the one that gains most for each of its atoms is named, though another may be more stable. Where the cycles swing, and no solid passes that test in all of them, one that passes it in over half of them is named. All four functionals put every checked deposition from a halide, a carbonyl or RuO4 too far uphill, by about half of its enthalpy's mean size, so a lack of growth, or etching, may be false even where they agree.", "doubt": "Any metal from the precursor by itself grows at this compound face's rates, though it would soon cover the face, so such growth may be false. As the precursor lands, a ligand already lets go of much of its hold on the metal, so its binding includes that, and its first barriers aren't those of the whole molecule. Whether a search finds such a form is partly chance, and can make similar precursors' binding differ by over 2 eV. The precursor's carbon has no sink in the model's main runs, so any that stays shuts the face, and limits the growth by assumption. A lack of deposition by the precursor alone, or a window's upper end, is therefore no sign that it's stable. In the other limit, if its carbon can also become graphite with no barrier, which may be too easy, the precursor alone first goes on depositing at 175 °C in rev-vdW-DF2. Only bare C atoms and chains become graphite, so any other fragments can jam the face, and delay that by over 100 K.", "rev-vdW-DF2": {"outcomes": {"50 to 150 °C": "no growth of RhSi", "175 to 650 °C": "unlimited growth, off the film's composition, with solid C favoured"}, "°C": [100, 150, 200, 250, 300, 350, 400], "Rh in a cycle": [0.0084, 0.12, 4.1, 40, 380, 2700, 14000], "Si in a cycle": [0.011, 0.12, 0.3, 0.96, 2.1, 2.9, 2.9], "Rh from the precursor alone, with no sink for its carbon": [0, 0.075, 2.7, 38, 380, 2700, 14000], "Rh from the precursor alone, if its residues can form solids, and its carbon graphite, with no barrier": [0, 0.075, 2.7, 38, 380, 2700, 14000], "where_the_layer_swings_from_cycle_to_cycle_so_that_the_last_ones'_mean_is_given": "125 °C", "C left in broken ligands by its first dose": [12, 12, 6.9, 5.0, 1.2, 0.51, 0.33], "at_150_°C_where_the_cycles_give_no_growth": {"left_on_each_nm2": {"Cl*": 5.1, "Rh(CO)2*": 3.3, "Rh(CO)*": 0.28, "CH3NCCH2*": 0.057}, "most_limiting_step": "Rh(CO)* → Rh* + CO*, in the dose and purge of SiHCl3. Its barrier on the bare face is 1.24 eV. Made ten times faster both ways, it raises the growth a few cycles later from 0.12 to 0.35, the most of 23 tried that pile up no residue. Over the last 20 of 200 more cycles the mean growth is 0.35 with that haste, and 0.12 without. It makes a bare adatom, which real growth may not need."}}, "r²SCAN+rVV10": {"outcomes": {"50 to 150 °C": "no growth of RhSi", "175 °C": "no growth of RhSi, with solid SiO2 favoured", "200 to 650 °C": "unlimited growth, off the film's composition, with solid C favoured"}, "°C": [100, 150, 200, 250, 300, 350, 400], "Rh in a cycle": [0, 0.029, 0.56, 4.3, 30, 250, 1600], "Si in a cycle": [0, 0.029, 0.28, 0.6, 1.4, 2.3, 2.8], "Rh from the precursor alone, with no sink for its carbon": [0, 0.0055, 0.26, 3.5, 29, 240, 1600], "Rh from the precursor alone, if its residues can form solids, and its carbon graphite, with no barrier": [0, 0.0055, 0.26, 3.5, 29, 240, 1600], "earlier_cycles_that_did_grow_where_the_last_doesn't,_if_ten_or_more": {"175 °C": 10}, "C left in broken ligands by its first dose": [8.5, 11, 12, 12, 9.4, 2.4, 1.4], "at_175_°C_where_the_cycles_give_no_growth": {"left_on_each_nm2": {"Cl*": 5.1, "Rh(CO)2*": 3.5, "Rh(CO)*": 0.18}, "most_limiting_step": "Rh(CO)* → Rh* + CO*, in the dose and purge of SiHCl3. Its barrier on the bare face is 1.32 eV. Made ten times faster both ways, it raises the growth a few cycles later from 0.073 to 0.2, the most of 20 tried that pile up no residue. Over the last 20 of 200 more cycles the mean growth is 0.2 with that haste, and 0.073 without. It makes a bare adatom, which real growth may not need."}}, "optB88-vdW": {"outcomes": {"50 to 75 °C": "no growth of RhSi", "100 °C": "no growth of RhSi, with solid Si3N4 favoured", "125 °C": "self-limited growth, off the film's composition, with solid C favoured", "150 to 650 °C": "unlimited growth, off the film's composition, with solid C favoured"}, "°C": [100, 150, 200, 250, 300, 350, 400], "Rh in a cycle": [0.04, 0.81, 6.2, 74, 670, 4400, 23000], "Si in a cycle": [0, 0.036, 0.12, 0.3, 0.97, 1.9, 2.4], "Rh from the precursor alone, with no sink for its carbon": [0.0059, 0.47, 5.0, 61, 650, 4400, 23000], "Rh from the precursor alone, if its residues can form solids, and its carbon graphite, with no barrier": [0.0059, 0.47, 5.0, 61, 650, 4400, 23000], "still_changing_in_the_last_cycle": "100 °C", "C left in broken ligands by its first dose": [12, 12, 7.7, 3.3, 2.0, 0.41, 0.34], "at_100_°C_where_the_cycles_give_no_growth": {"left_on_each_nm2": {"Cl*": 5.1, "Rh(Me-amd)(CO)*": 2.0, "Me-amd*": 0.091}, "most_limiting_step": "Rh(Me-amd)(CO)* → Rh(Me-amd)* + CO*, in the dose and purge of SiHCl3. Its barrier on the bare face is 1.19 eV. Made ten times faster both ways, it raises the growth a few cycles later from 0.04 to 0.27, the most of 24 tried that pile up no residue. Over the last 20 of 200 more cycles the mean growth is 0.26 with that haste, and 0.04 without."}}, "RPBE": {"outcomes": {"50 to 100 °C": "no growth of RhSi", "125 to 175 °C": "self-limited growth, off the film's composition", "200 to 525 °C": "unlimited growth, off the film's composition, with solid C favoured", "550 to 650 °C": "unlimited growth, off the film's composition"}, "°C": [100, 150, 200, 250, 300, 350, 400], "Rh in a cycle": [0.071, 1.8, 2.6, 8.2, 66, 550, 3000], "Si in a cycle": [0, 0, 0, 0.016, 0.095, 0.34, 0.79], "Rh from the precursor alone, with no sink for its carbon": [0.018, 0.021, 0.79, 8.2, 66, 550, 3000], "Rh from the precursor alone, if its residues can form solids, and its carbon graphite, with no barrier": [0.018, 0.021, 0.79, 8.2, 66, 550, 3000], "C left in broken ligands by its first dose": [2.2, 4.4, 7.9, 0.0069, 0, 0, 0], "at_100_°C_where_the_cycles_give_no_growth": {"left_on_each_nm2": {"Rh(Me-amd)(CO)*": 1.9, "SiN(C(CH3)(NCH3))(CH3)*": 1.8, "Cl*": 0.21, "Me-amd*": 0.13}, "most_limiting_step": "Rh(Me-amd)(CO)* → Rh(Me-amd)* + CO*, in the dose and purge of SiHCl3. Its barrier on the bare face is 1.18 eV. Made ten times faster both ways, it raises the growth a few cycles later from 0.071 to 0.37, the most of 8 tried that pile up no residue. Over the last 20 of 200 more cycles the mean growth is 0.37 with that haste, and 0.072 without."}}, "rev-vdW-DF2, if every adsorbate crowds every other": {"50 to 75 °C": "no growth of RhSi", "100 to 125 °C": "no growth of RhSi, with solid Si3N4 favoured", "150 to 650 °C": "unlimited growth, off the film's composition, with solid C favoured"}, "rev-vdW-DF2, if a metal atom can join or leave the film with one halogen, as at a kink": {"50 to 150 °C": "no growth of RhSi", "175 to 650 °C": "unlimited growth, off the film's composition, with solid C favoured"}}, "one_simulated_cycle": {"about": "Cycle 100 of rev-vdW-DF2's simulation at 175 °C, on each nm². Only the largest amounts are given.", "doses": [{"dose": "Rh(Me-amd)(CO)2", "gases_given_off_less_taken_up": {"CO(g)": 1.7, "H2(g)": 1.4, "Rh(Me-amd)(CO)2(g)": -1.1, "HCN(g)": 1.0, "CH3NCCH2(g)": 0.29, "HMe-amd(g)": 0.06, "C2H4(g)": 0.055}, "left_after_its_purge": {"Cl*": 5.0, "Rh(CO)2*": 1.9, "Rh(CO)*": 0.75, "CH3NCCH2*": 0.61, "CH3CNCH3*": 0.36, "CH2NC*": 0.072}, "change_in_solids": {"Rh(s)": 0.57}}, {"dose": "SiHCl3", "gases_given_off_less_taken_up": {"SiHCl3(g)": -0.19, "H2(g)": 0.17, "CO(g)": 0.16, "HCl(g)": 0.0082}, "left_after_its_purge": {"Cl*": 5.6, "Rh(CO)2*": 2.1, "CH3NCCH2*": 0.77, "Rh(CO)*": 0.21, "CH3CNCH3*": 0.17, "CH3*": 0.11}, "change_in_solids": {"Rh5Si3(s)": 0.091, "Rh2Si(s)": -0.082, "Rh(s)": 0.058}}, {"dose": "H2", "gases_given_off_less_taken_up": {"H2(g)": -0.99, "CH3CHNCH3(g)": 0.62, "HCl(g)": 0.57, "CO(g)": 0.27, "CH3NH2(g)": 0.045, "HCN(g)": 0.032}, "left_after_its_purge": {"Cl*": 5.0, "Rh(CO)2*": 2.0, "CH3NCCH2*": 0.26, "Rh(CO)*": 0.16, "CH3*": 0.15, "CH3CNCH3*": 0.058}, "change_in_solids": {"Rh2Si(s)": 0.27, "Rh5Si3(s)": -0.088, "Rh(s)": 0.071}}]}, "simulated_window_up_to_400_°C": {"rev-vdW-DF2": "none", "r²SCAN+rVV10": "none", "optB88-vdW": "none", "RPBE": "none", "agreement": "No functional has one.", "rev-vdW-DF2, if every adsorbate crowds every other": "none", "rev-vdW-DF2, if a metal atom can join or leave the film with one halogen, as at a kink": "none", "self-limited growth, without the window's other conditions": {"rev-vdW-DF2": "none", "r²SCAN+rVV10": "none", "optB88-vdW": "125 °C", "RPBE": "125 to 175 °C"}}}